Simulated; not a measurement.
{"film": "amorphous In–Ga–Zn oxide (In:Ga:Zn = 1:3:6)", "defect": "an oxygen vacancy", "method": "Plane-wave PAW DFT in VASP 6.6.1, with the potentials In_d, Ga_d_GW, Zn, O and H, at 450 eV, in a periodic amorphous cell of about 72 metal atoms, made self-consistent at the one k-point (¼, ¼, ¼). Each run begins with a rough one in PBEsol, which in a charged cell gives a BRMIX warning, as it starts from neutral atoms. Every run is a single point at a structure that r²SCAN relaxed in our DFT code, in a cell that a learned potential had quenched. A defect's structure is a minimum from a search about one site. It needn't be the lowest there, nor its charge the stable one. The cell has one defect for about 100 O, and a uniform background cancels any charge. Its O are matched to the perfect film's by the least movement, which also names any vacant site, and a distance from the defect is from the nearest of that site and its H. The O K edge is the absorption of X-rays by one O's 1s electron, in the dipole approximation, as the mean of three polarisations. The cell is made self-consistent, without spin, with a whole 1s electron or half of one taken from that O and from the cell, in the meta-GGA r²SCAN or LAK. With that density held, the empty levels are found at four special k-points. A line's energy is its level, plus the cost in total energy of the whole hole in the same functional, plus one constant for each method, which puts crystalline ZnO's highest peak at 537.6 eV, the median of seven published spectra, which span 1.1 eV. Lines are Gaussians, 1 eV wide at half height, and there are no vibrations or excitations of a second electron. Everything is for 528 to 548 eV. The edge is where the cross-section first reaches 0.25 Mb, the mean energy is weighted by it, and a peak is a maximum that stands out by 3% of the highest. An initial-state shift is the depth of r²SCAN's 1s level with no hole, less the mean in the perfect cell. For that, the levels of the half of the atoms that lie furthest from the defect are aligned with the perfect cell's. The O is the hydroxyl's, or at a vacancy the one within 4 Å whose level the vacancy changes most, up or down. It's compared with the O at the same site of the perfect film. A film's spectrum would be the mean over all its O. In, Ga and Zn count as bonded to O within 2.65, 2.35 and 2.5 Å, and to H within 2.45, 2.2 and 2.25, and H to O within 1.3.", "film's_making": "The film is modelled by 8 cubic, periodic and stoichiometric cells of 154 atoms, with no surface and no hydrogen of their own. A learned potential cooled each from a melt, at 10 K/ps from 1,900 to 700 K, at no pressure. r²SCAN relaxed the cells to zero pressure, though a cube keeps a shear stress of about 1 GPa, and aged them: it put a vacancy (neutral, and +2) or a proton at each O, or a hydride beside each metal atom, relaxed, undid that and relaxed again, and kept any form that was over 0.04 eV lower with no O–O or metal–metal bond. A wider search can still find lower ones. A sputtered or ALD film isn't made so, and its structure may differ.", "known_errors": "At three sites in r²SCAN with a whole hole, a 3×3×3 mesh in place of the four k-points changed the cross-section by 1% on average, and moved the edge and peaks by at most 0.1 eV, though a faint peak can come or go. No larger cell was tried, and no second code has repeated a spectrum.", "lab_check": "Six measured peaks of crystalline β-Ga₂O₃, In₂O₃ and Mg(OH)₂ were compared with our nearest ones. On the scale that we had fixed beforehand, from the highest peaks of ZnO and MgO, r²SCAN's with a whole hole were 1.0 eV off on average, or 30% of the peaks' spacing, which misses our bar of 15%. That matched different peaks of MgO, so after seeing the spectra we set the scale here on ZnO alone. On it the miss is 0.5 eV (15%) with a whole hole in either functional, which is no fresh test. Half a hole does as well on the oxides, but gives no separate first peak in the hydroxide. The heights weren't checked, and we found no measured spectrum of a film like these or of a defect.", "series": "O K edges: oxygen vacancies in amorphous In–Ga–Zn oxide (In:Ga:Zn = 1:3:6)", "cell": {"name": "cell 2, site 124", "atoms_with_no_defect": "In7 Ga21 Zn42 O84", "side_Å": 12.38, "film's_density_g/cm³": 5.44}, "charge": "0", "metals_about_the_vacant_site_in_the_perfect_film": "GaZn3", "atoms_within_4_Å_of_the_defect_or_described_below,_by_their_numbers_in_this_cell,_xyz_in_Å": "the vacant site: 0.00 0.00 0.00; Zn 51: 1.83 0.66 0.76; Zn 41: -0.42 -1.53 1.39; O 138: -1.28 -0.90 -1.64; O 92: 0.83 -2.22 -0.02; Zn 52: -1.57 1.07 -1.61; O 132: 0.85 2.24 1.07; O 121: 0.64 -0.40 2.52; Ga 23: 0.37 -1.87 -1.82; O 117: -2.48 -0.62 1.37; O 112: 1.42 -0.58 -2.55; O 106: -2.21 2.03 -0.05; Ga 25: 1.51 1.21 -2.36; Zn 49: -2.61 -1.58 -0.44; O 122: 2.54 1.61 -0.86; O 149: -0.10 2.01 -2.43; Ga 18: -2.56 1.21 1.55; O 115: -1.38 1.70 2.87; O 82: 3.32 -0.26 1.54; Zn 33: -0.72 0.19 3.83; Ga 16: 2.41 -0.69 3.10", "O": "atom 92", "is": "the most changed O within 4 Å", "neighbours_(and_how_many_O_each_metal_has)": "Ga at 1.90 Å (3 O), Ga at 1.90 Å (4 O), Zn at 2.01 Å (4 O)", "from_the_defect_Å": 2.37, "in_the_perfect_film": "Ga at 1.79 Å (4 O), Ga at 1.82 Å (4 O), Zn at 2.34 Å (5 O)", "moved_from_there_Å": 0.38, "initial-state_shift_in_r²SCAN_eV": 0.56, "of_which_the_change_from_the_perfect_film_eV": 0.59, "absorption_in_the_perfect_film": {"cross-section_in_Mb_at_every_0.5_eV_from_528_eV": {"r²SCAN, whole hole": "0.00 0.00 0.00 0.00 0.00 0.01 0.04 0.12 0.23 0.42 0.73 0.92 0.93 0.96 0.92 0.86 0.81 0.82 0.80 0.70 0.57 0.48 0.51 0.60 0.63 0.61 0.55 0.47 0.40 0.35 0.33 0.35 0.39 0.41 0.45 0.45 0.42 0.39 0.38 0.36 0.34", "r²SCAN, half a hole": "0.00 0.00 0.00 0.00 0.00 0.01 0.04 0.09 0.19 0.37 0.62 0.79 0.91 0.96 0.94 0.93 0.97 1.02 1.01 0.90 0.71 0.60 0.62 0.71 0.79 0.78 0.71 0.61 0.52 0.45 0.44 0.45 0.46 0.50 0.53 0.51 0.46 0.44 0.41 0.39 0.40", "LAK, whole hole": "0.00 0.00 0.00 0.00 0.00 0.01 0.07 0.17 0.28 0.45 0.75 0.90 0.90 0.88 0.83 0.81 0.79 0.82 0.78 0.67 0.55 0.46 0.47 0.56 0.61 0.59 0.53 0.47 0.39 0.34 0.32 0.34 0.38 0.41 0.45 0.45 0.40 0.37 0.36 0.35 0.34"}, "peaks_in_eV_(and_Mb)": {"r²SCAN, whole hole": "534.5 (0.96), 540.0 (0.63), 545.3 (0.46)", "r²SCAN, half a hole": "536.7 (1.02), 540.1 (0.80), 545.1 (0.53)", "LAK, whole hole": "533.5 (0.90), 536.6 (0.82), 540.1 (0.61), 545.2 (0.46)"}, "edge_eV": {"r²SCAN, whole hole": 532.07, "r²SCAN, half a hole": 532.2, "LAK, whole hole": 531.89}, "mean_energy_eV": {"r²SCAN, whole hole": 538.69, "r²SCAN, half a hole": 539.01, "LAK, whole hole": 538.64}}, "absorption_with_the_defect": {"cross-section_in_Mb_at_every_0.5_eV_from_528_eV": {"r²SCAN, whole hole": "0.00 0.00 0.00 0.00 0.00 0.00 0.01 0.06 0.14 0.32 0.66 0.88 0.94 1.03 1.20 1.16 0.97 0.86 0.78 0.75 0.74 0.66 0.54 0.43 0.42 0.43 0.44 0.45 0.42 0.38 0.38 0.42 0.47 0.43 0.38 0.35 0.35 0.33 0.29 0.27 0.28", "r²SCAN, half a hole": "0.00 0.00 0.00 0.00 0.00 0.01 0.05 0.11 0.19 0.33 0.54 0.74 0.88 1.00 1.13 1.16 1.13 1.11 1.06 1.02 0.98 0.87 0.69 0.61 0.60 0.58 0.58 0.56 0.50 0.47 0.51 0.57 0.55 0.48 0.44 0.43 0.41 0.36 0.32 0.32 0.32", "LAK, whole hole": "0.00 0.00 0.00 0.00 0.00 0.00 0.02 0.08 0.16 0.37 0.72 0.87 0.89 0.98 1.16 1.13 0.96 0.86 0.76 0.70 0.70 0.63 0.52 0.41 0.40 0.42 0.42 0.44 0.42 0.39 0.37 0.41 0.46 0.42 0.37 0.34 0.34 0.33 0.29 0.27 0.28"}, "peaks_in_eV_(and_Mb)": {"r²SCAN, whole hole": "535.2 (1.22), 544.0 (0.47)", "r²SCAN, half a hole": "535.4 (1.16), 543.6 (0.57)", "LAK, whole hole": "535.2 (1.19), 541.6 (0.44), 544.0 (0.46)"}, "edge_eV": {"r²SCAN, whole hole": 532.36, "r²SCAN, half a hole": 532.26, "LAK, whole hole": 532.28}, "mean_energy_eV": {"r²SCAN, whole hole": 538.46, "r²SCAN, half a hole": 538.75, "LAK, whole hole": 538.42}}, "change_from_the_perfect_film_eV": {"edge": {"r²SCAN, whole hole": 0.29, "r²SCAN, half a hole": 0.06, "LAK, whole hole": 0.39}, "mean energy": {"r²SCAN, whole hole": -0.23, "r²SCAN, half a hole": -0.27, "LAK, whole hole": -0.22}}, "run_times": ["r²SCAN ground state, with core levels and field gradients, in VASP, 2 runs (153 to 154 atoms): 357 to 499 s each on 16 vCPUs (Intel Xeon).", "r²SCAN single point with a core hole, and its absorption at that density, in VASP, 2 runs (153 to 154 atoms): 1,296 to 1,550 s each on 16 vCPUs (AMD EPYC, Intel Xeon).", "r²SCAN single point with half a core hole, and its absorption at that density, in VASP, 2 runs (153 to 154 atoms): 1,431 to 1,802 s each on 16 vCPUs (AMD EPYC).", "LAK single point with a core hole, and its absorption at that density, in VASP, 2 runs (153 to 154 atoms): 1,654 to 2,488 s each on 16 vCPUs (AMD EPYC, Intel Xeon).", "LAK ground state, with core levels and field gradients, in VASP, 2 runs (153 to 154 atoms): 561 to 586 s each on 16 vCPUs (AMD EPYC, Intel Xeon)."]}